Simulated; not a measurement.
{"formula": "Fe2AlSi", "space_group": "P4/mmm", "property": "Bader charges", "method": {"name": "r²SCAN, with Bader's analysis of the density", "program": "our DFT code", "known_error": "In our tests on over 100 crystals, our DFT code's and VASP's mean charges of an element differed by 0.01 e in the median, and by about 0.3 e at most, in perchlorates, where our DFT code's match a calculation with all the electrons."}, "notes": ["A Bader charge is not an oxidation state: in a salt it's usually smaller, and in an alloy it also counts how the atoms share the space.", "Our own script averages the atoms' charges, and gives any maximum of the density on a bond between two like atoms of a non-metal or metalloid to those atoms.", "Electrons between the atoms, as in an electride, count as an atom's unless the density has a maximum there.", "The remaining notes are on the crystal's structure and ground state.", "r²SCAN puts the magnetic metals Cr, Fe and Co too low in energy beside many of their compounds, so one that has been made can seem unstable, most of all where that element is among its competing phases."], "caution": "The crystal's structure or ground state is in some doubt; see the notes after the results.", "values": {"mean_charges_e": {"Fe": -1.13, "Al": 2.21, "Si": 0.05}, "mean_basin_volumes_Å3": {"Fe": 13.6, "Al": 4.0, "Si": 11.6}}, "structure": {"cell": {"a": 3.92, "c": 2.787}, "sites": [["Fe", "2e", 0, 0.5, 0.5], ["Al", "1a", 0, 0, 0], ["Si", "1c", 0.5, 0.5, 0]], "relaxed_in": "r²SCAN", "starting_structure": "a calculated one from the Alexandria database"}, "ground_state": {"method": "r²SCAN", "program": "our DFT code", "energy_above_hull_meV_per_atom": 44, "magnetic_order": "ferromagnetic", "kind_of_order_is_decided_in_this_method": false}, "notes_on_the_results": {"notes": ["The remaining notes are on the crystal's structure and ground state.", "Another structure of this formula, one from OQMD in space group Pm-3m, lies 16 meV per atom below the crystal.", "The magnetic order is undecided, since the lowest states are too close to rank with confidence. DFT often gives a metal weak moments that the real one lacks, so this one's may not be real."]}, "run_times": {"this_property": ["Our DFT code, r²SCAN single point with Bader charges (4 atoms, 4,608 k-points, spin-polarised): 70 s on 4 vCPUs (AMD EPYC)."]}}